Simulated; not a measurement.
{"formula": "MnVSe4", "space_group": "C2/m", "property": "magnetic ground state among collinear orders", "method": {"name": "r²SCAN+rVV10", "program": "dft", "known_error": "On metals of V to Ni other than oxides and halides in our tests, it told rightly whether a magnet has a net moment or is an antiferromagnet in 82 of 96, made strong magnets' net moments 14% too large on average, and gave moments to 13 of 22 that have no magnetic order. Its competing phases and elements may have used any of our builds. Put on one zero, their energies agreed within 0.13 meV per atom in nine of ten, but about one magnetic run in fifty ended in another state."}, "notes": ["The moments are spins alone, and a site's is that within a sphere whose radius is about 0.4 of its atom's shortest bond.", "A label such as Se1 counts that element's sites, in the structure's order.", "The polarisation is averaged over about 0.1 eV.", "Moments that are too large can reverse the polarisation's sign, as they do in iron.", "In our tests, without rVV10, r²SCAN made most magnetic metals' net moments too large, a few by over half. A weak moment can be several times too large, and even a large one may not be real.", "Without a U, r²SCAN+rVV10 can turn an insulating sulfide or selenide with moments into a metal, as r²SCAN did GaV₄S₈ in our tests, though most such metals had no gap in HSE06 either."], "caution": "Some of these results are doubtful; see the notes after them.", "values": {"magnetic_order": "ferromagnetic", "kind_of_order_is_decided_in_this_method": true, "net_moment_μB_per_formula_unit": 4.15, "magnetisation_T": 0.39, "site_moments_μB": {"Mn": 3.3, "V": 1.41, "Se1": -0.18, "Se2": -0.16}, "spin_polarisation_at_fermi_level_percent": 60, "list_of_orders": [{"order": "parallel spins", "energy_meV_per_magnetic_atom": 0}, {"order": "spins opposed in none of the Mn–Mn pairs at 3.46 Å, none of the Mn–V pairs at 3.53 Å, all at 5.84 Å and all of the Mn–Mn pairs at 6.80 Å", "energy_meV_per_magnetic_atom": 10.2}, {"order": "spins opposed in none of the Mn–Mn pairs at 3.46 Å, half of the Mn–V pairs at 3.53 Å, half at 5.84 Å and all of the Mn–Mn pairs at 6.80 Å", "energy_meV_per_magnetic_atom": 86}, {"order": "spins opposed in all of the Mn–Mn pairs at 3.46 Å, half of the Mn–V pairs at 3.53 Å, half at 5.84 Å and half of the Mn–Mn pairs at 6.80 Å", "energy_meV_per_magnetic_atom": 97}, {"order": "Mn opposed to V (spins opposed in none of the Mn–Mn pairs at 3.46 Å, all of the Mn–V pairs at 3.53 Å, all at 5.84 Å and none of the Mn–Mn pairs at 6.80 Å)", "energy_meV_per_magnetic_atom": 106}]}, "structure": {"cell": {"a": 13.204, "b": 3.461, "c": 6.166, "beta": 118.14}, "sites": [["Mn", "2a", 0, 0, 0], ["V", "2d", 0, 0.5, 0.5], ["Se", "4i", 0.1247, 0, 0.455], ["Se", "4i", 0.376, 0, 0.04]], "relaxed_in": "r²SCAN+rVV10", "starting_structure": "a calculated one from the Alexandria database"}, "ground_state": {"method": "r²SCAN+rVV10", "program": "dft", "energy_above_hull_meV_per_atom": 6}, "notes_on_the_results": {"notes": ["By their coarse meshes of k-points, the list's energies can be several meV off.", "This is the lowest state found from 15 collinear starts. The list's distances and energies, per Mn or V atom, are from rougher runs with fewer k-points, on the structure relaxed from parallel spins. With the two compared states relaxed and with the full k-points, the best other state lies 10.0 meV per Mn or V atom higher. The list leaves out further states, from +87 up."]}}